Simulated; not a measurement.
{"what": "The passage of one Co atom through monolayer h-BN with a divacancy.", "series": ["Metals through monolayer h-BN with a divacancy (the metal changes)", "Co through openings in monolayer h-BN (the opening changes)", "Co through sheets with a divacancy (the sheet changes)"], "method": "Plane-wave PAW DFT in our DFT code, with a smooth cutoff about 510 eV, Gaussian smearing of 0.01 eV, a dipole correction and a search for lower electronic states at each minimum and top. Structures, and every value that names no other method, are from r²SCAN+rVV10 on Γ alone, at its own lattice constant. The values of HSE06+rVV10, rev-vdW-DF2, RPBE are single points at those structures, and not their own minima or saddles. HSE06's rVV10 has our DFT code's own fitted damping. RPBE has no dispersion. The periodic cell is neutral, with one guest, and the sheet free-standing, with no substrate, metal film or field. Energies are static, with no zero-point or thermal terms, and with collinear spin and no spin–orbit coupling.", "search": "The learned potential PET-MAD-S 1.6 proposed the structures: it dropped the atom on up to ten spots of each face (or of one, where they're alike) and put it at 16 random places in the sheet, all within 2.5 Å of the defect's middle, and relaxed 1 way through, of which 1 had its minima relaxed in DFT. The minima and tops given here were then relaxed in r²SCAN+rVV10, with every atom free and the cell fixed, the tops by a climbing elastic band. The atom was also dropped into the widest channel in r²SCAN+rVV10 itself. The path is the lowest over all those hops, which may be joined through copies by symmetry. Hops that looked far lower than the highest weren't climbed. No path was tried on which the atom stays behind in place of one of the sheet's, so a lower route may exist.", "lab_check": "The barriers are unchecked, as we found no measured one for a metal's passage through a known opening. Against related measurements, mostly on supported sheets or bulk crystals, r²SCAN+rVV10 missed two of our marks. Taking a top under the free atom's energy plus 0.3 eV as passable, it gave 4 of 5 reported outcomes (3 of them inferred with DFT's help), but not the only one that was blocked, Au at bilayer silica. For K on graphene it gave a binding 46% (0.46 eV) stronger, and a height just over 7% lower, than those on graphite, against marks of 25% and 7%. It met our marks on 6 bond lengths in graphene's holes (1.2% off on average; 4 are EXAFS fits of N-doped carbon powders) and on adatoms' sites and magnetism (5 of 6 right, but not Co's site).", "known_errors": "The search can miss a lower path or minimum. A second one, with other random starts and twice the effort, moved 5 of 58 random cases' barriers by over 0.1 eV: one down by 0.4 eV (53%), and four up by 8 to 14%. Another learned potential led DFT to a barrier over 0.1 eV lower in 2 of 27 (by 4 to 5%), and to such a deeper minimum in 1 of 28 (by 7% of its binding). Cells about twice as large moved 10 barriers by 0.05 eV on average (1.5% of their mean, but 45% of the smallest), and their binding energies by up to 7%, though the cases that depend most on the k-mesh weren't among them. In 4 cases VASP, on the same structures, differed by up to 0.02 eV in the barrier (at most 8%) and up to 0.13 eV in the binding energy (29% of that one).", "definitions": "A minimum counts if the guest has pulled none of the sheet's atoms from its place and lies within 3.3 Å of the defect's axis, or else only where no other was found. A landing is the lowest such one that an atom dropped from that side relaxed into, which can lie within the sheet, or at which the proposed paths stopped at over 0.5 Å from the middle on that side, if the way from there has the same top. A barrier is the path's top over that landing, so it leaves out the energy to get away again afterwards. The binding energy is the free atom's and the empty sheet's, less that of the deepest minimum that counts, which needn't lie on the path. A height is over the sheet's middle plane, as that lies about the atom. The solid metal is hcp Co.", "empty_sheet": {"cell": "B35N35", "unstrained_lattice_constant_A": 2.499, "faces_are_alike": true, "widest_straight_channel_radius_to_the_nuclei_A": 1.9, "buckling_A": 0.02, "cell_moment_muB": {"r²SCAN+rVV10": 0.0, "HSE06+rVV10": 0.0, "rev-vdW-DF2": 0.0, "RPBE": 0.0}, "highest_filled_and_lowest_empty_level_from_the_upper_vacuum_eV": {"r²SCAN+rVV10": [-6.04, -4.43], "HSE06+rVV10": [-6.59, -4.02]}, "about": "This is the lowest form that was found from starts near the plain cut. One whose atoms have hopped to other sites could be lower.", "largest_move_as_the_opening_relaxed_A": 0.24}, "free_atom_moment_muB": {"r²SCAN+rVV10": 3.0, "HSE06+rVV10": 3.0, "rev-vdW-DF2": 3.0, "RPBE": 3.0}, "outcome": "In r²SCAN+rVV10 the opening holds the atom 6.9 eV more tightly than the perfect sheet does, so getting away costs more than passing.", "energies": {"barrier_from_above_eV": {"r²SCAN+rVV10": 0.16, "HSE06+rVV10": 0.14, "rev-vdW-DF2": 0.24, "RPBE": 0.26}, "binding_energy_eV": {"r²SCAN+rVV10": 7.65, "HSE06+rVV10": 7.21, "rev-vdW-DF2": 7.33, "RPBE": 6.53}, "top_over_the_free_atom_eV": {"r²SCAN+rVV10": -7.49, "HSE06+rVV10": -7.06, "rev-vdW-DF2": -7.1, "RPBE": -6.28}, "deepest_minimum_over_the_solid_metal_eV": {"r²SCAN+rVV10": -2.75}, "top_over_the_solid_metal_eV": {"r²SCAN+rVV10": -2.59}, "deepest_minimum_over_an_adatom_on_the_perfect_sheet_eV": {"r²SCAN+rVV10": -6.89, "HSE06+rVV10": -6.94, "rev-vdW-DF2": -6.78, "RPBE": -6.53}, "top_over_an_adatom_on_the_perfect_sheet_eV": {"r²SCAN+rVV10": -6.73, "HSE06+rVV10": -6.8, "rev-vdW-DF2": -6.54, "RPBE": -6.27}}, "agreement": {"barrier_from_above": "The 4 functionals span 0.12 eV (75% of r²SCAN+rVV10's value), and agree on the sign.", "binding_energy": "The 4 functionals span 1.12 eV (15% of r²SCAN+rVV10's value), and agree on the sign.", "top_over_the_free_atom": "The 4 functionals span 1.21 eV (16% of r²SCAN+rVV10's value), and agree on the sign."}, "landing_from_above": {"height_A": 0.53, "nearest_neighbours_A": {"N": [1.86, 1.86], "B": [2.13, 2.13]}, "guest_hirshfeld_moment_muB": 2.38, "guest_bader_charge_e": 0.84, "largest_move_of_a_sheet_atom_A": 0.3, "cell_moment_muB": {"r²SCAN+rVV10": 3.0, "HSE06+rVV10": 3.0, "rev-vdW-DF2": 3.0, "RPBE": 3.0}, "highest_filled_and_lowest_empty_level_from_the_upper_vacuum_eV": {"r²SCAN+rVV10": [-5.39, -3.83], "HSE06+rVV10": [-6.12, -3.29]}}, "top_of_the_path": {"height_A": -0.03, "nearest_neighbours_A": {"N": [1.84, 1.84], "B": [2.09, 2.1]}, "guest_hirshfeld_moment_muB": 2.29, "guest_bader_charge_e": 0.84, "largest_move_of_a_sheet_atom_A": 0.31, "cell_moment_muB": {"r²SCAN+rVV10": 3.0, "HSE06+rVV10": 3.0, "rev-vdW-DF2": 3.0, "RPBE": 3.0}, "highest_filled_and_lowest_empty_level_from_the_upper_vacuum_eV": {"r²SCAN+rVV10": [-5.4, -4.11], "HSE06+rVV10": [-6.15, -3.64]}, "energy_of_bending_the_sheet_alone_eV": 0.79}, "path": {"about": "From above to below, in r²SCAN+rVV10. Energies count from the landing from above, and the images' include the smearing's entropy.", "steps": [{"minimum_eV": 0.0, "height_A": 0.53, "nearest_neighbours_A": {"N": [1.86, 1.86], "B": [2.13, 2.13]}}, {"hop": "climbed", "top_eV": 0.16, "images_height_A": [0.53, 0.05, -0.03, -0.47, -0.53], "images_eV": [0.0, 0.16, 0.16, 0.02, 0.0], "images_cell_moment_muB": [3.0, 3.0, 3.0, 3.0, 3.0]}, {"minimum_eV": 0.0, "height_A": -0.53, "nearest_neighbours_A": {"N": [1.86, 1.86], "B": [2.13, 2.13]}}], "crosses_this_far_from_the_axis_A": 0.2}, "structures": {"about": "Cartesian positions in Å, from r²SCAN+rVV10, of the guest and of 24 of the sheet's atoms about its way.", "cell": [[14.996, 0.0, 0.0], [-7.498, 12.987, 0.0], [0.0, 0.0, 14.0]], "empty": ["B -1.95 2.53 0.00", "N -0.71 1.88 0.00", "N -1.90 3.98 0.00", "B 1.90 -3.95 0.00", "B 0.79 -1.63 0.00", "N 1.93 -2.51 0.00", "B 1.81 0.13 0.00", "N 3.14 -0.41 0.00", "B 0.60 2.41 0.00", "N 1.81 1.63 0.00", "B -0.63 4.66 0.00", "N 0.61 3.90 0.00", "B 3.19 -1.84 0.00", "B 4.37 0.33 0.00", "B 3.07 2.43 0.00", "N -4.39 -0.34 0.00", "B -4.35 -1.78 0.00", "N -3.07 -2.48 0.00", "B -3.17 0.42 0.00", "N -1.98 -0.32 -0.01", "N -3.20 1.85 0.00", "B -0.57 -3.87 0.00", "B -1.79 -1.72 0.00", "N -0.51 -2.38 0.00"], "landing_from_above": ["Co -0.18 0.11 0.65", "B -1.85 2.52 0.16", "N -0.58 1.88 0.25", "N -1.87 3.98 0.05", "B 1.87 -3.97 0.01", "B 0.61 -1.81 0.15", "N 1.86 -2.51 0.07", "B 1.87 0.37 0.15", "N 3.10 -0.35 0.07", "B 0.63 2.57 0.09", "N 1.88 1.81 0.06", "B -0.62 4.70 -0.01", "N 0.64 4.00 -0.03", "B 3.12 -1.80 0.06", "B 4.37 0.37 0.01", "B 3.14 2.53 -0.01", "N -4.38 -0.37 0.05", "B -4.38 -1.81 -0.01", "N -3.15 -2.55 -0.03", "B -3.10 0.34 0.16", "N -1.92 -0.44 0.26", "N -3.10 1.79 0.16", "B -0.62 -3.98 -0.01", "B -1.91 -1.83 0.09", "N -0.63 -2.54 0.06"], "top_of_the_path": ["Co -0.20 0.10 -0.03", "B -1.86 2.52 -0.14", "N -0.60 1.88 -0.29", "N -1.87 3.98 -0.11", "B 1.87 -3.97 -0.01", "B 0.64 -1.82 0.00", "N 1.87 -2.52 -0.02", "B 1.89 0.36 -0.01", "N 3.12 -0.36 0.02", "B 0.62 2.56 -0.17", "N 1.88 1.80 -0.09", "B -0.63 4.70 -0.11", "N 0.64 4.00 -0.12", "B 3.13 -1.81 0.00", "B 4.38 0.37 0.01", "B 3.13 2.53 -0.05", "N -4.39 -0.37 0.12", "B -4.38 -1.81 0.11", "N -3.14 -2.55 0.12", "B -3.12 0.35 0.14", "N -1.94 -0.41 0.28", "N -3.11 1.80 0.00", "B -0.62 -3.98 0.04", "B -1.91 -1.82 0.16", "N -0.62 -2.52 0.07"]}, "run_times": ["relaxation with r²SCAN+rVV10 in our DFT code (2 atoms): 4 s on 8 vCPUs (AMD EPYC).", "starting structures, relaxed by the learned potential PET-MAD-S 1.6 (70 atoms): 67 s on 4 vCPUs (AMD EPYC).", "r²SCAN+rVV10 relaxations in our DFT code, with searches for lower electronic states, 22 runs (70 to 71 atoms): 45 to 178 s each on 16 vCPUs (AMD EPYC).", "a search for resting places and paths, by the learned potential PET-MAD-S 1.6 (71 atoms): 116 s on 8 vCPUs (Intel Xeon).", "r²SCAN+rVV10 climbing elastic band in our DFT code, with a search for lower electronic states at its top, 2 runs (71 atoms): 1,041 to 1,053 s each on 16 vCPUs (AMD EPYC).", "single points in our DFT code, with searches for lower electronic states, by r²SCAN+rVV10, rev-vdW-DF2, RPBE, 4 runs (1 to 71 atoms): 96 to 174 s each on 16 vCPUs (AMD EPYC).", "HSE06+rVV10 single point in our DFT code, started from r²SCAN+rVV10's, with searches for lower electronic states, 4 runs (1 to 71 atoms): 25 to 36 s each on one H200.", "single points in our DFT code, with searches for lower electronic states, by r²SCAN+rVV10 (70 atoms): 58 s on 16 vCPUs (AMD EPYC).", "r²SCAN+rVV10 relaxation of the solid metal in our DFT code (2 atoms): 12 s on 8 vCPUs (AMD EPYC)."]}